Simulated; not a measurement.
{"formula": "SrPd2Si2", "space_group": "P4/nmm", "property": "relaxed structure and formation energy", "method": {"name": "r²SCAN", "program": "dft", "known_error": "On alloys and other crystals with few anions or none in our tests, it missed measured formation enthalpies by 0.05 eV per atom and volumes by 1.5% on average. Its competing phases and elements may have used any of our builds. Put on one zero, their energies agreed within 0.13 meV per atom in nine of ten, but about one magnetic run in fifty ended in another state."}, "notes": ["A learned potential took the relaxation's first steps, and DFT finished it. No distortion of lower symmetry was looked for, except any that an order of spins or orbitals brings, so the crystal may be unstable against one.", "The hull is built from a list of measured and predicted phases of these elements, in the same method. Most of those were relaxed by a learned potential and then loosely by DFT, which in a few left the potential's cell as it was.", "In our tests the cohesive energies of 22 transition metals missed by 0.4 eV per atom on average, and a compound carries its elements' errors in proportion.", "The states at the Fermi level are averaged over about 0.1 eV.", "A label such as Pd1 counts that element's sites, in the structure's order.", "The formation energy is relative to fcc Sr (ferromagnetic in r²SCAN, unlike the real metal; the moments lower that metal by about 8 meV per Sr atom), fcc Pd (ferromagnetic in r²SCAN, unlike the real metal; the moments lower that metal by about 10 meV per Pd atom) and diamond Si."], "structure": {"origin_choice": 2, "cell": {"a": 4.28, "c": 10.114}, "sites": [["Sr", "2c", 0.25, 0.25, 0.2542], ["Pd", "2a", 0.75, 0.25, 0], ["Pd", "2c", 0.25, 0.25, 0.6231], ["Si", "2b", 0.75, 0.25, 0.5], ["Si", "2c", 0.25, 0.25, 0.8774]], "relaxed_in": "r²SCAN", "before_relaxation": {"source": "a calculated one from the Open Quantum Materials Database", "space_group": "P4/nmm", "origin_choice": 2, "cell": {"a": 4.309, "c": 10.061}, "sites": [["Sr", "2c", 0.25, 0.25, 0.2541], ["Pd", "2a", 0.75, 0.25, 0], ["Pd", "2c", 0.25, 0.25, 0.6233], ["Si", "2b", 0.75, 0.25, 0.5], ["Si", "2c", 0.25, 0.25, 0.8768]]}}, "values": {"formation_energy_eV_per_atom": -0.733, "energy_above_hull_meV_per_atom": 30, "cohesive_energy_eV_per_atom": 4.6, "band_gap_eV": 0.0, "states_at_fermi_level_per_eV_per_atom": 0.44, "unenhanced_sommerfeld_coefficient_mJ_per_K2_per_mol_of_atoms": 1.03, "density_g_per_cm3": 6.39, "volume_Å3_per_atom": 18.53, "magnetic_order": "none", "dimensions_of_bonding": 3, "is_polar": false, "nearest_neighbours_Å": {"Pd–Si": 2.47, "Sr–Pd": 3.27}, "neighbours": {"Sr": "8 Pd (4 at 3.27 and 4 at 3.34 Å) and 8 Si (4 at 3.28 and 4 at 3.31 Å) [1 more Si at 3.81 Å]", "Pd1": "4 Si at 2.47 Å, 4 Pd at 3.03 Å and 4 Sr at 3.34 Å", "Pd2": "5 Si (4 at 2.48 and 1 at 2.57 Å) and 4 Sr at 3.27 Å", "Si1": "4 Pd at 2.48 Å, 4 Si at 3.03 Å and 4 Sr at 3.28 Å", "Si2": "5 Pd (4 at 2.47 and 1 at 2.57 Å) and 4 Sr at 3.31 Å [1 more Sr at 3.81 Å]"}, "lowest_mixture_of_other_formulas": [{"formula": "Sr2Pd5Si4", "space_group": "Cmce", "share_of_atoms": 0.733, "formation_energy_eV_per_atom": -0.78, "structure_is_by_analogy": true}, {"formula": "Sr2Pd3Si5", "space_group": "Ibam", "share_of_atoms": 0.167, "formation_energy_eV_per_atom": -0.656, "structure_is_from": "Alexandria"}, {"formula": "Sr2PdSi3", "space_group": "Fmmm", "share_of_atoms": 0.1, "formation_energy_eV_per_atom": -0.701, "structure_is_from": "Alexandria"}], "energy_above_that_mixture_meV_per_atom": 18}, "notes_on_the_results": {"notes": ["The crystal lies 30 meV per atom above another structure of this formula, one from the Materials Project in space group I4/mmm. That structure has a formation energy of −0.763 eV per atom and 18.5 Å³ per atom, and is listed with 5 atoms in its primitive cell. On its own mesh of k-points, that structure's gap is zero in r²SCAN. The Materials Project or the COD lists a sample in that space group.", "No lower state came from starting with parallel spins."]}, "run_times": {"relaxation_and_ground_state": ["The learned potential PET-MAD, first guess at the structure, which DFT may not use (10 atoms): 13 s on 4 vCPUs (Intel Xeon).", "r²SCAN single point, 5 runs (10 atoms): from 7 s (192 k-points, light settings) to 18 s (64 k-points, spin-polarised) on 4 vCPUs, summing to 62 s.", "r²SCAN relaxation (10 atoms, 196 k-points, 8 steps): 20 s on 4 vCPUs (Intel Xeon).", "r²SCAN single point with band energies (10 atoms, 256 k-points, bands at 126 k-points): 7 s on 16 vCPUs (AMD EPYC).", "Together these used 8.2 vCPU-minutes."]}}